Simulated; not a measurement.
{"formula": "Rb2KInF6", "space_group": "Fm-3m", "property": "band gap", "method": {"name": "HSE06, without phonons or spin–orbit coupling, but for the values that name the coupling", "program": "dft"}, "notes": ["The remaining notes are on the crystal's structure and ground state.", "A real form can lie above another if it is made at high pressure or temperature. DFT can also misrank two forms, as r²SCAN puts rutile above anatase, and hcp Co above bcc."], "values": {"band_gap_eV": 7.52, "gap_type": "indirect", "valence_top_at": "L", "conduction_bottom_at": "Γ", "least_direct_gap_eV": 7.79, "least_direct_gap_at": "Γ", "band_gap_with_spin_orbit_eV": 7.52}, "structure": {"cell": {"a": 9.121}, "sites": [["Rb", "8c", 0.25, 0.25, 0.25], ["K", "4a", 0, 0, 0], ["In", "4b", 0.5, 0.5, 0.5], ["F", "24e", 0.2729, 0, 0]], "relaxed_in": "r²SCAN", "starting_structure": "a measured one from the Crystallography Open Database"}, "ground_state": {"method": "r²SCAN", "program": "dft", "energy_above_hull_meV_per_atom": 15, "band_gap_eV": 6.27, "magnetic_order": "none"}, "notes_on_the_results": {"notes": ["Spin–orbit coupling doesn't change the gap in r²SCAN on this structure, and so is taken not to change HSE06's.", "The remaining notes are on the crystal's structure and ground state.", "The crystal lies 15 meV per atom above another structure of this formula, a measured one (COD 1529484) in space group P2_1/c."], "on_the_method": {"known_error": "In our tests on 19 halides to which it gave over 6 eV, HSE06 was 2 eV narrower than the measured gap on average."}}, "run_times": {"this_property": ["HSE06 single point with band energies (10 atoms, 3×3×3 k-mesh, bands at 3 k-points): 9 s on 16 vCPUs (Intel Xeon).", "r²SCAN+SOC single point with band energies (10 atoms, 4×4×4 k-mesh, with a search for the band edges over many further k-points): 5 s on 16 vCPUs (AMD EPYC).", "Together these used 3.7 vCPU-minutes.", "Of these, the runs added for a study of the band edges with spin–orbit coupling (methods run: r²SCAN+SOC) used 80 vCPU-seconds.", "A calculation may also rest on runs that weren't added for it."]}}